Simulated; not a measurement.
{"formula": "FeCu3Al4", "space_group": "P4/mmm", "property": "magnetocrystalline anisotropy and orbital moments", "method": {"name": "r²SCAN with spin–orbit coupling, in the projected form, by second variation, summed by tetrahedra", "program": "dft", "known_error": "On 20 ferromagnetic metals in our tests, given their measured structures and orders, it had the measured easy direction for 16 and the anisotropy constant within a factor of two for 10, but another order can reverse its sign. r²SCAN has no unique form for spins that can tilt. On 60 random magnets with small cells, in the DFT code but with smearing, older PAW data and coarser k-meshes, the spin–orbit part in its multicollinear form, which we trust less, differed from the projected form's by a median of 21%, and had the other sign for 6. In the projected form, second variation came within 10% of self-consistent runs for 56 of the 58 of those that had both."}, "notes": ["In the calculated order, spins are opposed in all of the Fe–Fe pairs at 2.91 Å and in none at 4.12 Å. The real crystal's pattern can be another.", "The anisotropy is for 0 K, and includes the dipolar energy. We haven't tested the orbital moments against measurements.", "The remaining notes are on the crystal's structure and ground state.", "r²SCAN puts the magnetic metals Cr, Fe and Co too low in energy beside many of their compounds, so one that has been made can seem unstable, most of all where that element is among its competing phases.", "r²SCAN can give a metal moments that are too large, or that the real one lacks, and can choose the wrong order."], "values": {"anisotropy_constant_MJ_per_m3": 0.043, "anisotropy_energy_meV_per_magnetic_atom": 0.027, "easy_axis": "c", "direction_is_clear_of_the_k_point_error": true, "orbital_moments_μB": {"spins along c": {"Fe": 0.025}, "spins along a": {"Fe": 0.027}}}, "structure": {"cell": {"a": 2.912, "c": 11.874}, "sites": [["Fe", "1a", 0, 0, 0], ["Cu", "1b", 0, 0, 0.5], ["Cu", "2g", 0, 0, 0.2438], ["Al", "2h", 0.5, 0.5, 0.1122], ["Al", "2h", 0.5, 0.5, 0.3703]], "relaxed_in": "r²SCAN", "starting_structure": "a calculated one from the Alexandria database"}, "ground_state": {"method": "r²SCAN", "program": "dft", "energy_above_hull_meV_per_atom": 27, "magnetic_order": "antiferromagnetic"}, "notes_on_the_results": {"notes": ["Spin–orbit coupling is added to the collinear state by second variation. In r²SCAN the spin moments within atomic spheres are Fe ±0.98 μB.", "The easy axis is c. Spins at right angles to it, along a, cost 0.0271 meV per magnetic atom more, so K = 0.043 MJ/m³, to within about 0.003 from the k-points and how they are summed.", "In meV per magnetic atom, the energy along a less that along c is made of +0.0228 from spin–orbit coupling in second variation with smearing, +0.0009 from removing the smearing and +0.0034 from the dipolar fields between the atoms (without a sample's shape). Half the change in each element's spin–orbit energy is Fe +0.0199, Cu +0.0015, Al +0.0014. That splits what two elements cause together equally between them, and would add up to the first part if second order were exact.", "Orbital moments are means over a site's atoms, projected on orthogonalised (Löwdin) atomic orbitals, in second variation, and positive where parallel to the atom's spin.", "The dipolar part is summed over the spin density of the run without spin–orbit coupling. It leaves out each atom's field on itself, taking an atom to be all the points that lie nearest to it. With touching spheres as the atoms, it would be +0.0030 meV per magnetic atom, in place of +0.0034.", "In its projected form, r²SCAN sees the spin density only along the direction that is being tested, so a tilt of the spins away from that direction has no exchange field.", "The finest k-mesh has 1,600 points. The directions' energies are summed on it by tetrahedra, which have no smearing but converge more slowly with the k-mesh. The density, the spin and orbital moments and the elements' shares have a Gaussian smearing of 0.1 eV. The PAW data and the cutoff, of 561 eV, are the defaults of the DFT code."]}, "run_times": {"this_property": ["r²SCAN single point (16 atoms, 200 k-points, spin-polarised): 49 s on 4 vCPUs (Intel Xeon).", "NumPy and SciPy, dipolar sum over the spin density: 14 s on 4 vCPUs (Intel Xeon).", "r²SCAN single point with force-theorem magnetic anisotropy, continued from the converged state (16 atoms, 200 k-points, 1,600-point k-mesh for the non-self-consistent bands, spin-polarised): 9.2 min on 4 vCPUs (Intel Xeon).", "Together these used 41 vCPU-minutes."]}}